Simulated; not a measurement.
{"material": "Na(110) on KMgF₃(110) (cubic perovskite structure)", "family": "metal films on oxides and halides", "design": {"metal": "Na(110)", "substrate": "KMgF3(110)"}, "interface": "Na(110) on KMgF₃(110) (cubic perovskite structure)", "metal_structure": "bcc", "model": "A clean film on a clean face, at 0 K. It is strained to a common cell with at least six of its atoms to a layer, and never to a smaller one or a multiple of that, even where the two lattices match, so it usually meets the face at many different sites. The work of adhesion is the work to part them, or twice the metal's surface energy if that is less. The contact angle follows from it by the Young–Dupré equation.", "method": "r²SCAN+rVV10 with PAW at 450 eV, in the DFT code. The learned potential PET-MAD searched for the face's reconstruction and the film's placing, and DFT relaxed the lowest that it found, with the ceramic's lower half held and the film's outer layers rigid. There is no dipole correction. Each material's crystal and surface energy, and an insulator's band edges, were calculated once beforehand, and aren't among this design's timed runs.", "check_against_measurements": {"summary": "The work of adhesion was compared with published wetting, mostly read at second hand (Harding 1970, Ogino 1973, Li 1992, Gladkikh 2015, and others). Nearly all is of liquid drops, whose works were divided by 0.78, the median ratio of the liquids' measured tensions to the calculated surface energies. On 46 pairs, changes were 0.73 J/m² off, against 0.84 for predicting none, but changes of substrate alone were no better than predicting none, and Fe, Co and Ni on silica came out about 1 J/m² too low. So the least change is supported only for a change of metal. A single contact angle, fitted to all pairs, does better, at 0.60. Pairs that reacted in the laboratory were left out, though some are allowed here, such as Ti on MgO. The angle was not scored, and the height and the barrier are unchecked. Three pairs that were found later, on Y₂O₃ and BaTiO₃, were missed by 0.4 to 0.6 J/m², and leave those figures nearly as they are. Only 16 of the listed crystals were compared, so the rest are unchecked, as are films of Sb, Bi and compounds.", "properties": {"work of adhesion": {"bar": "missed, with an error in a change of 0.73 J/m² where at most 0.45 was allowed, and 73% of signs right where 80% were needed", "least_change_taken_as_resolved": "0.8 J/m²"}}, "failed": {"a work of adhesion's change between two substrates": "an error in a change of 0.68 J/m², against a bar of 0.45 and 0.60 for predicting no change"}}, "warnings": ["This face is polar, so half of its outermost plane was moved to the slab's other side. A real one may be compensated otherwise."], "work_of_adhesion_J_per_m2": 0.39, "work_to_part_J_per_m2": 0.39, "work_to_part_before_sides_relax_J_per_m2": 0.52, "work_to_part_by_PET_MAD_J_per_m2": 0.45, "given_back_as_sides_relax_J_per_m2": {"film": 0.04, "ceramic": 0.09}, "contact_angle_degrees": 60, "metal_surface_energy_J_per_m2": 0.26, "ceramic_surface_energy_mean_of_both_faces_J_per_m2": 0.98, "first_layer_above_highest_ceramic_atom_angstrom": 1.94, "first_layer_to_nearest_ceramic_atom": {"Na–F": {"least_angstrom": 2.22, "mean_angstrom": 2.79, "film_atoms": 11, "film_atoms_near_the_least": 7, "near_means_within_angstrom": 0.35}, "Na–K": {"least_angstrom": 3.28, "mean_angstrom": 3.91, "film_atoms": 11, "film_atoms_near_the_least": 2, "near_means_within_angstrom": 0.35}, "Na–Mg": {"least_angstrom": 3.4, "mean_angstrom": 3.91, "film_atoms": 11, "film_atoms_near_the_least": 4, "near_means_within_angstrom": 0.35}}, "in_the_top_angstrom_of_a_cell_of_the_bare_face": "1 F and 1 K", "area_angstrom2": 133.2, "film_principal_strains": [-0.0168, -0.0168], "angle_as_laid_between_film_shortest_in_plane_bond_and_face_shortest_repeat_degrees": 25.2, "k_mesh": [4, 2, 1], "electron_barrier_with_HSE06_edges_eV": 1.99, "ceramic_HSE06_gap_on_its_mesh_eV": 9.72, "barrier_range_over_the_middle_atoms_eV": 0.58, "barrier_definition": "The bulk's HSE06 conduction edge, lined up on the electrostatic potential at the slab's middle atoms, less the slab's r²SCAN+rVV10 Fermi level. The range is the span of those atoms' line-ups. That span is between single sites of a thin, relaxed slab, and isn't the mean's error. In 173 test designs the innermost atoms alone moved the mean by at most about 0.25 eV.", "bulk_HSE06_and_r2SCAN_edges_seconds_on_16_CPUs": 21, "crystals": ["KMgF₃ is indexed in Pm-3m, with a = 3.962 Å, as DFT relaxed it. It started from the Crystallography Open Database's entry 9006966, which PET-MAD relaxed first."], "structure_relaxed_by_PET_MAD": {"cell_angstrom": [[-5.603, 3.962, 0.0], [-11.207, -15.849, 0.0], [0.0, 0.0, 30.247]], "elements": ["F", "F", "F", "F", "F", "F", "K", "K", "K", "K", "K", "K", "Mg", "Mg", "Mg", "Mg", "Mg", "Mg", "F", "F", "F", "F", "F", "F", "F", "F", "F", "F", "F", "F", "F", "F", "F", "F", "F", "F", "K", "K", "K", "K", "K", "K", "Mg", "Mg", "Mg", "Mg", "Mg", "Mg", "F", "F", "F", "F", "F", "F", "F", "F", "F", "F", "F", "F", "F", "F", "F", "F", "F", "F", "K", "K", "K", "K", "K", "K", "Mg", "Mg", "Mg", "Mg", "Mg", "Mg", "F", "F", "F", "F", "F", "F", "F", "F", "F", "F", "F", "F", "Na", "Na", "Na", "Na", "Na", "Na", "Na", "Na", "Na", "Na", "Na", "Na", "Na", "Na", "Na", "Na", "Na", "Na", "Na", "Na", "Na", "Na", "Na", "Na", "Na", "Na", "Na", "Na", "Na", "Na", "Na", "Na", "Na", "Na", "Na", "Na", "Na", "Na", "Na", "Na", "Na", "Na", "Na", "Na"], "positions_angstrom": [[-12.586, -9.907, 5.5], [-6.983, -5.945, 5.5], [-12.586, -5.945, 5.5], [-6.983, -1.983, 5.5], [-12.586, -13.869, 5.5], [-6.983, 1.979, 5.5], [-11.326, -11.889, 6.448], [-5.723, -7.927, 6.448], [-11.326, -7.927, 6.448], [-5.723, -3.965, 6.448], [-0.12, -0.002, 6.448], [-5.723, -0.002, 6.448], [-13.956, -9.907, 6.76], [-8.352, -5.945, 6.76], [-8.352, -9.907, 6.76], [-8.352, -1.982, 6.76], [-13.956, -13.869, 6.76], [-2.749, -1.982, 6.76], [-14.199, -11.888, 6.668], [-8.596, -7.926, 6.668], [-8.596, -11.888, 6.668], [-8.596, -3.963, 6.668], [-2.992, -0.001, 6.668], [-2.992, -3.963, 6.668], [-12.766, -9.906, 8.272], [-7.162, -5.944, 8.272], [-7.162, -9.906, 8.272], [-7.162, -1.981, 8.272], [-12.766, -13.868, 8.272], [-1.559, -1.981, 8.272], [-9.994, -13.868, 7.838], [-9.994, -5.944, 7.838], [-9.994, -9.906, 7.838], [-4.391, -5.944, 7.838], [-4.391, 1.98, 7.838], [-4.391, -1.982, 7.838], [-14.008, -11.886, 9.455], [-8.405, -7.924, 9.455], [-8.405, -11.886, 9.455], [-8.405, -3.962, 9.455], [-2.802, -0.0, 9.455], [-2.802, -3.962, 9.455], [-11.207, -9.905, 9.455], [-5.603, -5.943, 9.455], [-11.207, -5.943, 9.455], [-5.603, -1.981, 9.455], [-11.207, -13.868, 9.455], [-5.603, 1.981, 9.455], [-11.207, -11.886, 9.455], [-5.603, -7.924, 9.455], [-11.207, -7.924, 9.455], [-5.603, -3.962, 9.455], [0.0, 0.0, 9.455], [-5.603, 0.0, 9.455], [-15.305, -9.924, 10.749], [-9.699, -5.938, 10.748], [-9.718, -9.906, 10.779], [-9.711, -1.975, 10.767], [-4.126, 1.966, 10.836], [-4.124, -1.971, 10.802], [-12.452, -9.922, 11.094], [-6.846, -5.932, 11.098], [-12.421, -5.943, 11.09], [-6.84, -1.975, 11.099], [-12.431, -13.88, 11.099], [-6.857, 1.987, 11.105], [-11.065, -11.834, 12.342], [-11.095, -3.95, 12.325], [-11.07, -7.96, 12.334], [-5.495, -4.008, 12.326], [-16.668, -11.894, 12.37], [-5.528, 0.013, 12.272], [-14.053, -9.891, 12.202], [-8.46, -5.945, 12.207], [-8.406, -9.902, 12.173], [-8.436, -1.987, 12.193], [-2.787, 1.984, 12.206], [-2.847, -1.995, 12.236], [-13.851, -11.89, 12.37], [-8.24, -7.916, 12.299], [-13.834, -7.923, 12.288], [-8.234, -3.966, 12.344], [-2.644, -0.015, 12.396], [-8.271, 0.004, 12.337], [-9.584, -9.9, 13.659], [-4.088, -5.991, 13.618], [-9.836, -5.942, 13.553], [-4.146, -1.922, 13.68], [-9.821, -13.83, 13.538], [-3.85, 1.93, 13.798], [-12.398, -2.504, 16.038], [-8.864, -2.936, 15.488], [-10.652, 1.008, 15.687], [-14.221, -5.907, 15.664], [-10.391, -6.172, 15.688], [-15.66, -9.336, 15.67], [-12.068, -9.538, 16.047], [-17.272, -12.472, 16.253], [-19.514, -8.774, 15.478], [-18.465, -15.697, 16.077], [-20.405, -11.936, 14.987], [-13.715, -0.851, 18.77], [-10.066, -1.231, 18.701], [-6.528, -1.721, 18.826], [-15.184, -4.128, 18.763], [-11.626, -4.528, 18.767], [-16.666, -7.409, 18.782], [-13.171, -7.714, 18.769], [-18.249, -10.496, 18.772], [-14.669, -11.03, 18.768], [-19.778, -13.772, 18.746], [-16.117, -14.394, 18.777], [-12.675, -2.725, 21.77], [-9.109, -3.085, 21.77], [-11.147, 0.516, 21.77], [-14.203, -5.967, 21.77], [-10.638, -6.327, 21.77], [-15.731, -9.209, 21.77], [-12.166, -9.569, 21.77], [-17.26, -12.45, 21.77], [-19.297, -8.848, 21.77], [-18.788, -15.692, 21.77], [-20.825, -12.09, 21.77], [-13.694, -0.924, 24.747], [-10.128, -1.284, 24.747], [-6.562, -1.645, 24.747], [-15.222, -4.166, 24.747], [-11.656, -4.526, 24.747], [-16.75, -7.408, 24.747], [-13.184, -7.768, 24.747], [-18.278, -10.65, 24.747], [-14.713, -11.01, 24.747], [-19.807, -13.891, 24.747], [-16.241, -14.251, 24.747]]}, "structure_relaxed_by_DFT": {"cell_angstrom": [[-5.603, 3.962, 0.0], [-11.207, -15.849, 0.0], [0.0, 0.0, 30.247]], "elements": ["F", "F", "F", "F", "F", "F", "K", "K", "K", "K", "K", "K", "Mg", "Mg", "Mg", "Mg", "Mg", "Mg", "F", "F", "F", "F", "F", "F", "F", "F", "F", "F", "F", "F", "F", "F", "F", "F", "F", "F", "K", "K", "K", "K", "K", "K", "Mg", "Mg", "Mg", "Mg", "Mg", "Mg", "F", "F", "F", "F", "F", "F", "F", "F", "F", "F", "F", "F", "F", "F", "F", "F", "F", "F", "K", "K", "K", "K", "K", "K", "Mg", "Mg", "Mg", "Mg", "Mg", "Mg", "F", "F", "F", "F", "F", "F", "F", "F", "F", "F", "F", "F", "Na", "Na", "Na", "Na", "Na", "Na", "Na", "Na", "Na", "Na", "Na", "Na", "Na", "Na", "Na", "Na", "Na", "Na", "Na", "Na", "Na", "Na", "Na", "Na", "Na", "Na", "Na", "Na", "Na", "Na", "Na", "Na", "Na", "Na", "Na", "Na", "Na", "Na", "Na", "Na", "Na", "Na", "Na", "Na"], "positions_angstrom": [[-12.586, -9.907, 5.5], [-6.983, -5.945, 5.5], [-12.586, -5.945, 5.5], [-6.983, -1.983, 5.5], [-12.586, -13.869, 5.5], [-6.983, 1.979, 5.5], [-11.326, -11.889, 6.448], [-5.723, -7.927, 6.448], [-11.326, -7.927, 6.448], [-5.723, -3.965, 6.448], [-0.12, -0.002, 6.448], [-5.723, -0.002, 6.448], [-13.956, -9.907, 6.76], [-8.352, -5.945, 6.76], [-8.352, -9.907, 6.76], [-8.352, -1.982, 6.76], [-13.956, -13.869, 6.76], [-2.749, -1.982, 6.76], [-14.199, -11.888, 6.668], [-8.596, -7.926, 6.668], [-8.596, -11.888, 6.668], [-8.596, -3.963, 6.668], [-2.992, -0.001, 6.668], [-2.992, -3.963, 6.668], [-12.766, -9.906, 8.272], [-7.162, -5.944, 8.272], [-7.162, -9.906, 8.272], [-7.162, -1.981, 8.272], [-12.766, -13.868, 8.272], [-1.559, -1.981, 8.272], [-9.994, -13.868, 7.838], [-9.994, -5.944, 7.838], [-9.994, -9.906, 7.838], [-4.391, -5.944, 7.838], [-4.391, 1.98, 7.838], [-4.391, -1.982, 7.838], [-14.008, -11.886, 9.455], [-8.405, -7.924, 9.455], [-8.405, -11.886, 9.455], [-8.405, -3.962, 9.455], [-2.802, 0.0, 9.455], [-2.802, -3.962, 9.455], [-11.207, -9.905, 9.455], [-5.603, -5.943, 9.455], [-11.207, -5.943, 9.455], [-5.603, -1.981, 9.455], [-11.207, -13.868, 9.455], [-5.603, 1.981, 9.455], [-11.207, -11.886, 9.455], [-5.603, -7.924, 9.455], [-11.207, -7.924, 9.455], [-5.603, -3.962, 9.455], [0.0, 0.0, 9.455], [-5.603, 0.0, 9.455], [-15.268, -9.911, 10.668], [-9.668, -5.943, 10.673], [-9.687, -9.904, 10.7], [-9.677, -1.98, 10.688], [-4.106, 1.968, 10.751], [-4.089, -1.971, 10.718], [-12.448, -9.915, 11.039], [-6.841, -5.94, 11.04], [-12.426, -5.947, 11.035], [-6.841, -1.97, 11.033], [-12.427, -13.888, 11.038], [-6.865, 1.985, 11.037], [-11.08, -11.827, 12.346], [-11.109, -3.956, 12.331], [-11.083, -7.967, 12.353], [-5.494, -4.003, 12.326], [-16.673, -11.923, 12.397], [-5.54, 0.019, 12.269], [-14.05, -9.897, 12.201], [-8.453, -5.946, 12.202], [-8.409, -9.905, 12.166], [-8.43, -1.99, 12.19], [-2.781, 1.977, 12.182], [-2.848, -1.993, 12.242], [-13.908, -11.894, 12.175], [-8.281, -7.924, 12.162], [-13.886, -7.921, 12.151], [-8.279, -3.968, 12.174], [-2.713, -0.009, 12.221], [-8.335, -0.001, 12.177], [-9.678, -9.9, 13.562], [-4.187, -6.01, 13.507], [-9.888, -5.95, 13.449], [-4.262, -1.895, 13.557], [-9.894, -13.835, 13.428], [-3.884, 1.936, 13.72], [-12.459, -2.395, 15.957], [-8.944, -2.849, 15.442], [-10.721, 1.118, 15.585], [-14.279, -5.888, 15.578], [-10.476, -6.144, 15.584], [-15.76, -9.376, 15.57], [-12.182, -9.584, 15.939], [-17.335, -12.527, 16.149], [-19.525, -8.842, 15.503], [-18.505, -15.675, 15.974], [-20.443, -11.919, 14.941], [-13.753, -0.809, 18.732], [-10.08, -1.184, 18.67], [-6.526, -1.707, 18.792], [-15.198, -4.104, 18.69], [-11.636, -4.498, 18.695], [-16.639, -7.395, 18.735], [-13.168, -7.697, 18.71], [-18.227, -10.478, 18.721], [-14.676, -11.031, 18.713], [-19.77, -13.753, 18.716], [-16.114, -14.395, 18.752], [-12.672, -2.724, 21.743], [-9.106, -3.084, 21.743], [-11.144, 0.518, 21.743], [-14.2, -5.966, 21.743], [-10.634, -6.326, 21.743], [-15.728, -9.207, 21.743], [-12.162, -9.567, 21.743], [-17.256, -12.449, 21.743], [-19.294, -8.847, 21.743], [-18.784, -15.691, 21.743], [-20.822, -12.089, 21.743], [-13.69, -0.923, 24.72], [-10.125, -1.283, 24.72], [-6.559, -1.643, 24.72], [-15.219, -4.164, 24.72], [-11.653, -4.525, 24.72], [-16.747, -7.406, 24.72], [-13.181, -7.766, 24.72], [-18.275, -10.648, 24.72], [-14.709, -11.008, 24.72], [-19.803, -13.89, 24.72], [-16.237, -14.25, 24.72]]}, "notes_on_the_results": {"warnings": ["The ceramic's top, from which the height is taken, is at its highest F, and 0.31 Å above the bare face's. Of the atoms in its outer 1 Å, 3 of 6 F have risen by 0.15 to 0.31 Å and 5 of 6 K have sunk by 0.11 to 0.19 Å. The rest have kept their heights within 0.1 Å."]}, "run_times": ["search of a film's placings with PET-MAD (134 atoms): 140 s on 16 vCPUs (AMD EPYC).", "r²SCAN+rVV10 relaxation of a slab, 5 runs (44 to 134 atoms): 19 to 594 s each on 16 vCPUs (AMD EPYC, Intel Xeon).", "r²SCAN+rVV10 levels of a slab (134 atoms): 154 s on 16 vCPUs (Intel Xeon)."]}